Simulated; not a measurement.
{"formula": "Y3MnC3", "space_group": "Cmcm", "property": "orbital make-up of the electronic states", "method": {"name": "r²SCAN, with Löwdin's projections of the states", "program": "our DFT code", "known_error": "In our tests on 61 crystals, our DFT code and VASP agreed within 0.05 eV on a centre and 1 point on a share nine times in ten, but another choice of orbitals often changes a share by 10 to 60% of itself, and typically moves a centre by 0.1 eV, or by 0.3 for an early metal's d and 0.7 for a metal's p."}, "notes": ["Our DFT code projects the states on free atoms' orbitals, made orthogonal by Löwdin's method, and our own script averages over energy, so counts and shares are approximate.", "A shell's centre is the mean energy of the middle 80% of its filled states, over all its element's atoms, and its marks are the means around their 10% and 90% points. Its count includes its share of the bonds, so a formally empty shell has one too.", "Energies are from the Fermi level, and states are counted down to −12 eV, or −17 for Y 4d and C 2p. A shell may have gaps between its marks, so its centre is a mean and needn't be a level. Weight in a distant band can pull a mark far out, and the centre too.", "Densities of states are of both spins, and are converged to about 5%, except beside narrow peaks and in dips. Those at the Fermi level are averaged over about 0.1 eV, so beside a steep edge they take in its tail.", "The rest of the states lies in shells that aren't named, such as most elements' outer s, or in no orbital, as between the atoms. Most metals' empty p shells aren't projected on, so their neighbours' counts and shares take in part of that weight.", "The d shell of Y is wide enough to take in part of the neighbours' states, so its weight in the filled states and at the Fermi level can be too high.", "The remaining notes are on the crystal's structure and ground state.", "r²SCAN can give a metal moments that are too large, or that the real one lacks, and can choose the wrong order."], "structure": {"cell": {"a": 8.469, "b": 10.344, "c": 5.102}, "sites": [["Y", "4c", 0, 0.1077, 0.25], ["Y", "8g", 0.2104, 0.3802, 0.25], ["Mn", "4c", 0, 0.6969, 0.25], ["C", "4c", 0, 0.8743, 0.25], ["C", "8g", 0.1945, 0.6272, 0.25]], "relaxed_in": "r²SCAN", "starting_structure": "a calculated one from the Alexandria database"}, "values": {"filled_shells": {"Y 4d": {"electrons_per_atom": 1.9, "centre_eV": null, "lower_mark_eV": null, "upper_mark_eV": -0.4}, "Mn 3d": {"electrons_per_atom": 5.7, "centre_eV": -2.83, "lower_mark_eV": -5.3, "upper_mark_eV": -1.0}, "C 2p": {"electrons_per_atom": 3.3, "centre_eV": -2.76, "lower_mark_eV": -4.1, "upper_mark_eV": -1.5}}, "states_at_the_fermi_level_per_eV_per_atom": 0.36, "mean_states_per_eV_per_atom_in_ranges_from_the_fermi_level": {"−1.5 to 0 eV": 0.31, "−0.3 to 0 eV": 0.37, "0 to 0.3 eV": 0.38, "0 to 1.5 eV": 0.53}, "shares_at_the_fermi_level_percent": {"Y 4d": 53, "Mn 3d": 25, "C 2p": 17, "the rest": 5}, "states_at_the_fermi_level_per_eV_per_atom_of_its_element": {"Y 4d": 0.45, "Mn 3d": 0.63, "C 2p": 0.14}}, "ground_state": {"method": "r²SCAN", "program": "our DFT code", "energy_above_hull_meV_per_atom": 22, "magnetic_order": "antiferromagnetic"}, "notes_on_the_results": {"notes": ["Part of Y 4d lies far down, among the s bands, which pull its lower mark down to −9.0 eV, and can pull its centre too, which comes out at −2.87 eV, so neither is given as a value.", "Within 1.5 eV of the Fermi level the density of states, per eV and atom and averaged over about 0.1 eV, is highest (0.68) at +1.15 eV. Within 1.5 eV of the Fermi level it is lowest (0.046) at −0.90 eV."]}, "run_times": {"this_property": ["Our DFT code, r²SCAN single point with density of states (28 atoms, 126 k-points, 650-point k-mesh for the density of states, spin-polarised): 2.8 min on 16 vCPUs (AMD EPYC)."]}}